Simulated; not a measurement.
{"formula": "Ba2CdRuO6", "space_group": "C2/m", "property": "orbital make-up of the electronic states", "method": {"name": "r²SCAN, with Löwdin's projections of the states", "program": "our DFT code", "known_error": "In our tests on 61 crystals, our DFT code and VASP agreed within 0.05 eV on a centre and 1 point on a share nine times in ten, but another choice of orbitals often changes a share by 10 to 60% of itself, and typically moves a centre by 0.1 eV, or by 0.3 for an early metal's d and 0.7 for a metal's p."}, "notes": ["Our DFT code projects the states on free atoms' orbitals, made orthogonal by Löwdin's method, and our own script averages over energy, so counts and shares are approximate.", "A shell's centre is the mean energy of the middle 80% of its filled states, over all its element's atoms, and its marks are the means around their 10% and 90% points. Its count includes its share of the bonds, so a formally empty shell has one too.", "What a shell has below the lowest energy that is counted, as in the 2s bands of N, O and F, is left out, so its count can be short.", "In our tests against measurement (in arXiv:1505.05245 and arXiv:2007.11150), r²SCAN put the d states of Zn and Cd 1.6 to 3.2 eV too high.", "Energies are from the Fermi level, and states are counted down to −12 eV, or −17 for Ba 5p and Cd 4d. A shell may have gaps between its marks, so its centre is a mean and needn't be a level. Weight in a distant band can pull a mark far out, and the centre too.", "Densities of states are of both spins, and are converged to about 5%, except beside narrow peaks and in dips. Those at the Fermi level are averaged over about 0.1 eV, so beside a steep edge they take in its tail.", "The rest of the states lies in shells that aren't named, such as most elements' outer s, or in no orbital, as between the atoms. Most metals' empty p shells aren't projected on, so their neighbours' counts and shares take in part of that weight.", "The empty d shell of Ba is projected on for the shares, and not for the counts.", "The d shell of Ba is wide enough to take in part of the neighbours' states, so its weight at the Fermi level can be too high.", "These states are calculated without spin–orbit coupling, which would split Ba 5p.", "The remaining notes are on the crystal's structure and ground state.", "Without a U, r²SCAN can turn an insulating oxide or halide with moments into a metal.", "r²SCAN can give a metal moments that are too large, or that the real one lacks, and can choose the wrong order."], "caution": "The crystal's structure or ground state is in some doubt; see the notes after the results.", "values": {"filled_shells": {"Ba 5p": {"electrons_per_atom": 5.9, "centre_eV": -11.28, "lower_mark_eV": -11.5, "upper_mark_eV": -10.4}, "Cd 4d": {"electrons_per_atom": 9.9, "centre_eV": -7.16, "lower_mark_eV": -7.7, "upper_mark_eV": -4.9}, "Ru 4d": {"electrons_per_atom": 5.4, "centre_eV": -4.78, "lower_mark_eV": -6.5, "upper_mark_eV": -0.6}, "O 2p": {"electrons_per_atom": 5.1, "centre_eV": -2.59, "lower_mark_eV": -5.9, "upper_mark_eV": -1.0}}, "states_at_the_fermi_level_per_eV_per_atom": 0.75, "mean_states_per_eV_per_atom_in_ranges_from_the_fermi_level": {"−1.5 to 0 eV": 0.69, "−0.3 to 0 eV": 0.51, "0 to 0.3 eV": 0.33, "0 to 1.5 eV": 0.27}, "shares_at_the_fermi_level_percent": {"O 2p": 55, "Ru 4d": 38, "Ba 5d": 3, "the rest": 3}, "states_at_the_fermi_level_per_eV_per_atom_of_its_element": {"Ba 5d": 0.13, "Cd 4d": 0.021, "Ru 4d": 2.83, "O 2p": 0.69}}, "structure": {"cell": {"a": 10.166, "b": 5.866, "c": 5.889, "beta": 125.35}, "sites": [["Ba", "4i", 0.25, 0, 0.7496], ["Cd", "2a", 0, 0, 0], ["Ru", "2d", 0, 0.5, 0.5], ["O", "4i", 0.2699, 0, 0.2426], ["O", "8j", 0.014, 0.2693, 0.2843]], "relaxed_in": "r²SCAN", "starting_structure": "a calculated one from the Alexandria database"}, "ground_state": {"method": "r²SCAN", "program": "our DFT code", "energy_above_hull_meV_per_atom": 6, "magnetic_order": "ferromagnetic"}, "notes_on_the_results": {"notes": ["Within 1.5 eV of the Fermi level the density of states, per eV and atom and averaged over about 0.1 eV, is highest (1.45) at −1.20 eV. It stays above half of that from −2.53 to −0.88 eV, which reaches beyond those 1.5 eV. Unaveraged, it is under 0.002, as in a gap or a very light band, from about +0.17 to +0.72 eV.", "The remaining notes are on the crystal's structure and ground state.", "The ground state leaves out spin–orbit coupling, which is strong on Ru, and can change or remove the moments, and with them the order and any gap."]}, "run_times": {"this_property": ["Our DFT code, r²SCAN single point with density of states, 2 runs (10 atoms, 8×8×8 k-mesh, 14×14×14 k-mesh for the density of states, spin-polarised): 83 s to 2.5 min each on 16 vCPUs (Intel Xeon).", "Of these, the runs added for the analysis of the shells (methods run: r²SCAN) used 22 vCPU-minutes.", "Of these, the runs added for the analysis of the Fermi level (methods run: r²SCAN) used 40 vCPU-minutes.", "A calculation may also rest on runs that weren't added for it."]}}